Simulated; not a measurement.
{"formula": "K3U4O12", "space_group": "R-3m", "property": "Bader charges", "method": {"name": "r²SCAN+U (U = 1 eV on uranium), with Bader's analysis of the density", "program": "our DFT code", "known_error": "In our tests on over 100 crystals, our DFT code's and VASP's mean charges of an element differed by 0.01 e in the median, and by about 0.3 e at most, in perchlorates, where our DFT code's match a calculation with all the electrons."}, "notes": ["Sites are numbered by element in the order of the structure's list, and are given only where an element's atoms differ by 0.05 e or more.", "A Bader charge is not an oxidation state: in a salt it's usually smaller, and in an alloy it also counts how the atoms share the space.", "Our own script averages the atoms' charges, and gives any maximum of the density on a bond between two like atoms of a non-metal or metalloid to those atoms.", "The values leave out spin–orbit coupling.", "The remaining notes are on the crystal's structure and ground state.", "The ground state's moments on uranium are the spins alone, without the orbital moments that spin–orbit coupling brings. The real moments on uranium, and their order, may be quite different, or they may vanish.", "In our tests on UO₂, CeO₂ and CeF₃, the gap in r²SCAN+U was about 1 to 3 eV too narrow (against the measured gaps in Chen and Kaltsoyannis, J. Phys. Chem. C 126, 11426, 2022; Lukens et al., Chemical Science, 2023; and Itoh et al., Journal of Luminescence, 2009).", "With spin–orbit coupling a gap in r²SCAN+U is usually too narrow, so it needn't be nearer the real one than the gap without.", "r²SCAN+U can choose the wrong magnetic order, or give one to a crystal that really has none.", "With a U, an order of the f orbitals can distort a crystal far more than it really does."], "caution": "The crystal's structure or ground state is in some doubt; see the notes after the results.", "values": {"mean_charges_e": {"K": 0.85, "U": 2.91, "O": -1.18}, "charges_of_unlike_sites_e": {"U1": 3.04, "U2": 2.87}, "mean_basin_volumes_Å3": {"K": 17.9, "U": 15.3, "O": 15.8}}, "structure": {"cell": {"a": 12.066, "c": 7.417}, "sites": [["K", "9d", 0.5, 0, 0.5], ["U", "3a", 0, 0, 0], ["U", "9e", 0.5, 0, 0], ["O", "18g", 0.2557, 0, 0.5], ["O", "18h", 0.0829, 0.9171, 0.1559]], "relaxed_in": "r²SCAN+U (U = 1 eV on uranium)", "starting_structure": "a calculated one from the Alexandria database"}, "ground_state": {"method": "r²SCAN+U", "program": "our DFT code", "energy_above_hull_meV_per_atom": 23, "magnetic_order": "antiferromagnetic"}, "notes_on_the_results": {"notes": ["The basins leave out 2% of the cell, where the density is under 0.001 electrons per bohr³.", "The remaining notes are on the crystal's structure and ground state.", "The crystal's relaxation began in space group Im-3m with 19 atoms in the primitive cell, and didn't keep that symmetry.", "The ground state's band edges weren't searched for again with spin–orbit coupling, so its gap with that may be too wide."]}, "run_times": {"this_property": ["Our DFT code, r²SCAN+U single point with Bader charges (38 atoms, 54 k-points, spin-polarised): 38 s on 16 vCPUs (AMD EPYC)."]}}